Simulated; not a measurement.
{"formula": "MnMoN2", "space_group": "Pbcm", "property": "magnetic ordering temperature, exchange couplings and magnons", "method": {"name": "r²SCAN linear response, with a classical Monte Carlo", "program": "The DFT code and UppASD 6.0.2"}, "notes": ["These values belong to the calculated collinear order, which may well not be the real one, and another order would have others.", "The spins are turned slightly, with all the electrons free to relax, and the energy is mapped on E = −Σ J e·e over pairs of unit vectors, so a positive J favours parallel spins.", "The magnons are from linear spin-wave theory without anisotropy.", "The Curie–Weiss temperature is much rougher than an ordering temperature, and can have the wrong sign where couplings compete.", "A coupling's neighbours are the number of such pairs that an atom of its first site has, on average.", "With the same couplings, quantum spins S would have mean-field and Curie–Weiss temperatures (S + 1)/S times as large as these classical ones.", "The remaining notes are on the crystal's structure and ground state.", "r²SCAN can choose the wrong magnetic order, or give one to a crystal that really has none."], "caution": "Some of these results are doubtful; see the notes after them.", "structure": {"cell": {"a": 2.896, "b": 5.037, "c": 11.014}, "sites": [["Mn", "4c", 0.2117, 0.25, 0], ["Mo", "4d", 0.2504, 0.2491, 0.25], ["N", "8e", 0.2526, 0.5838, 0.6319]], "relaxed_in": "r²SCAN", "starting_structure": "a calculated one from the Materials Project"}, "values": {"neel_temperature_K": 335, "mean_field_temperature_K": 809, "curie_weiss_temperature_K": -1500, "model_keeps_the_order": true, "magnon_bandwidth_meV": 99, "fastest_magnon_speed_km_per_s": 29, "slowest_magnon_speed_km_per_s": 13, "mean_spins_with_what_they_induce_μB": {"Mn": 4.69}, "chief_couplings": [{"pair": "Mn–Mn", "distance_Å": 2.8, "neighbours": 2, "spins": "opposed", "J_meV": -82.7}, {"pair": "Mn–Mn", "distance_Å": 2.9, "neighbours": 2, "spins": "opposed", "J_meV": -52.2}, {"pair": "Mn–Mn", "distance_Å": 3.02, "neighbours": 2, "spins": "parallel", "J_meV": -31.0}, {"pair": "Mn–Mn", "distance_Å": 5.04, "neighbours": 2, "spins": "parallel", "J_meV": -2.2}, {"pair": "Mn–Mn", "distance_Å": 5.51, "neighbours": 2, "spins": "parallel", "J_meV": 2.8}, {"pair": "Mn–Mn", "distance_Å": 8.0, "neighbours": 12, "spins": "67% opposed", "J_meV": {"from": -1.3, "to": -0.8}}]}, "ground_state": {"method": "r²SCAN", "program": "dft", "energy_above_hull_meV_per_atom": null, "magnetic_order": "antiferromagnetic"}, "notes_on_the_results": {"notes": ["In this calculation it is an insulator. The moment on Mo (0.11 μB) counts as induced, and not as a spin. Induced moments are by Hirshfeld's partitioning.", "All of one atom's couplings add up to: Mn +209 meV. In such a sum each counts as positive where it favours this order. The model fades them out between 7 and 14 Å, and each sum is of the faded ones, though the chief couplings are given whole. In the model, parallel spins lie 298 meV per spin above this order, with the structure held.", "In the model this order is stable against every small turn, so no spiral, canting or other order lies lower.", "Couplings that oppose this order cancel 31% of those that favour it. The Monte Carlo's figure is sensitive to errors in that share.", "The response is on a k-mesh of 108 points, with a smearing of 0.05 eV.", "For Cr, Mn, Fe and Ni, r²SCAN's couplings are usually too strong (judging by Alaei et al., arXiv:2504.15764). Classical spins order too low, which partly hides that in the temperature.", "The remaining notes are on the crystal's structure and ground state.", "The crystal's relaxation began in space group P6_3/mmc with 8 atoms in the primitive cell, and didn't keep that symmetry.", "A non-collinear magnetic order, of which none was calculated, is likely to be lower.", "Without a U, the gap in r²SCAN of a compound with moments on an open d shell can be several times too narrow."]}, "run_times": {"this_property": ["r²SCAN single point (32 atoms, 48 k-points, spin-polarised, light settings): 7 s on 16 vCPUs (AMD EPYC).", "r²SCAN single point with exchange couplings (32 atoms, 108 k-points, spin-polarised): 8.2 min on 16 vCPUs (Intel Xeon).", "UppASD, classical Heisenberg Monte Carlo temperature scan with the model's ground state and spin waves (8 spins and 1,184 couplings per cell, supercells of some thousands of spins): 4.4 min on 2 vCPUs (AMD EPYC).", "Together these used 2.4 vCPU-hours."]}}